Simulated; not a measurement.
{"step": "Ru(CH2CHCHCH2)(PhEt)* → Ru(CH2CHCHCH2)* + PhEt*", "covered_by": "PhEt*, 1 in the cell, or 0.6 a nm²", "abbreviations": {"PhEt": "ethylbenzene, C8H10"}, "face": "Ru(0001)", "about": "Part of a network of reactions for the thermal atomic layer deposition of Ru on itself. The slab was cut from the crystal at rev-vdW-DF2's lattice (a = 2.711, c = 4.276 Å), and is 6.4 Å thick, with its lowest 50% of atoms held. In rev-vdW-DF2's tests of this slab with Cl, CO and an adatom, a finer k-mesh than the energies' moved an energy of adsorption by up to 0.01 eV (0.5%), a wider cell (where the site was the same) by 0.01 eV (0.6%), and more held layers by 0.07 eV (3.3%), where the percentages are of those energies' mean size.", "method": "Plane-wave PAW DFT in our DFT code. rev-vdW-DF2 made the structures and vibrations, from starts that learned potentials proposed, and r²SCAN+rVV10, optB88-vdW and RPBE are single points on those structures. optB88-vdW is close kin to rev-vdW-DF2, so their agreement shows little. RPBE has no dispersion, so it binds large fragments too weakly, to the slab and to each other. A star marks what is adsorbed. Energies are electronic, with no zero-point energy unless they say so. PET-MAD ran with D3 dispersion. The slab is Ru100, with its lowest 50 atoms held, in a cell of 1.59 nm² by 25 Å, with a dipole correction. Its k-mesh is 2×2 shifted for structures and 3×3 shifted for energies, which are extrapolated from a Gaussian smearing of 0.2 eV. Each energy had a search for lower electronic states. rev-vdW-DF2's also tested for a magnet, and the other methods have spin only where it found one. In a bond or a structure the slab's atoms are marked (s) and the layer's (l), and z is from the slab's highest atom under the layer alone. Atoms count as bonded within 1.22 times the sum of their covalent radii plus 0.1 Å, and hollows of different stacking aren't told apart. Wavenumbers are with the slab held still, so by the reduced mass the stretch of a bond to one of its atoms is too low, by up to about half where that atom is much the lighter. The layer is held still too, so the stretch of a heavy atom's bond to one of its light atoms can be several times too low. The layer's copies are spectators, and whatever the equation names is added to them. Every structure has that same count, which stay whole on the slab but are arranged anew, and its energy is taken against the layer alone, as its own search arranged it, which needn't be the lowest way. What is added can squeeze the spectators into the rest of a small cell, which can cost more than on a wide face at this coverage. Only a metal atom that is added, bare or in a complex, may bond to spectators, and not if one of its ligands is their like. Any other bond to one counts as another species, and so as another step. Whether such a layer would form, or last at a process's temperature, isn't tested here. Each reactant and product is at its lowest found, in a cell of its own with the whole layer. But Ru(CH2CHCHCH2)(PhEt)* was sought by landing the free molecule, so a lower form may lie behind a barrier. A path may pass through such a form, and the values still count from the given one.", "the_layer_alone_in_rev-vdW-DF2": {"copies_by_their_bonds": {"C to 1 Ru (×5)": 1}}, "search": "The learned potential PET-MAD began 32 scans, tried tops in 80 further arrangements of the spectators, and refined the lowest. A further search put DFT's top on the clean face among the spectators. Another search began from a low pose of Ru(CH2CHCHCH2)(PhEt)* that DFT had relaxed, and DFT also tried pulling that apart. DFT tried only the lowest few paths, and a lower one may exist. Moves between sites, of the spectators too, are taken to be faster than the step.", "known_errors": ["Against 15 barriers of small molecules on Ru, Rh, Ir and NiAl, derived from measurements (three are those of functionals that match molecular beams, one of them RPBE), the mean absolute error was 0.41 eV (46% of the mean size) in rev-vdW-DF2, 0.50 (55%) in r²SCAN+rVV10, 0.35 (39%) in optB88-vdW and 0.16 (18%) in RPBE. On average rev-vdW-DF2 put the 7 from the gas 0.56 eV (77%) too low, the 5 splittings on the surface 0.29 eV (31%) too low and the 3 recombinations 0.28 eV (22%) too high. In rev-vdW-DF2, 29 differences between them of over 0.2 eV (0.87 on average) were 58% off, and 86% had the right sign. So rev-vdW-DF2 missed our pass mark (0.2 eV and 25%, with differences under 50% off and 85% right in sign). RPBE met it. Trends between faces are barely tested. No measured case had a halogen, a precursor or a large ligand, or was on Mo or a silicide.", "In all 26 whole reactions that were checked against tabulated enthalpies (of metal halides, carbonyls and RuO₄), all four methods put the way from the gaseous precursor to the film too far uphill, by a mean 1.6 to 1.9 eV a molecule (47% to 57% of the mean size). Their spread doesn't show this error, and how it's shared among the steps is unknown.", "That check is of clean faces. Among spectators only two values were checked, water's binding among O on Ru and CO's barrier to burning among O on Rh (with 0.44 of a layer, against the measured 0.5), and the mean absolute error was 0.18 eV (20% of the mean size) in rev-vdW-DF2, 0.33 (37%) in r²SCAN+rVV10, 0.18 (21%) in optB88-vdW and 0.27 (30%) in RPBE. These are too few for a pass.", "A lower arrangement may exist. A fragment that is no step's reactant has seldom had such a start.", "Of 161 random states and tops on covered faces, a search twice as long from another seed found one lower by over 0.1 eV for 29 (18%), by 1.12 eV at most, and only a higher one for 25. It found one for 1 of the 2 that had none.", "In 14 random cases with no spin in the narrower cells, VASP's r²SCAN+rVV10 gave the saddles' heights over their two ends within 0.008 eV of this program's on average (1.0% of their mean size), and 0.04 eV at worst."], "outcome": "The top is a saddle that was converged on DFT's forces, with a negative curvature along its mode. DFT relaxations from its two sides gave the structures before and after it. Those could stop at 0.05 eV/Å, so either may be a shelf and no true minimum. The Ru–C distance is already 2.75 Å in the minimum before this saddle, as such a bond is stretched in the reactant too.", "top_above_the_reactants_eV": {"covered": {"rev-vdW-DF2": -0.08, "r²SCAN+rVV10": -0.08, "optB88-vdW": -0.1, "RPBE": -0.02, "range": "0.08 eV, of values near zero (0.02 eV without RPBE)"}}, "top_above_the_free_molecule_eV": {"covered": {"rev-vdW-DF2": -3.18, "r²SCAN+rVV10": -3.6, "optB88-vdW": -3.2, "RPBE": -0.31, "range": "3.29 eV, 128% of their mean size (0.42 eV without RPBE)", "signs": "agree"}, "clean": {"rev-vdW-DF2": -3.27, "r²SCAN+rVV10": -3.81, "optB88-vdW": -3.15, "RPBE": -0.32}}, "entrance": "PET-MAD pressed the molecule through the layer onto the slab and lifted it off in several ways, and DFT relaxed only the highest point of the lowest one or two, with the height of its centre held and springs that keep its bonds from stretching far, which can raise it. A point whose layer then moved by over 0.8 Å is passed over, so the easiest way in may be lower. It lay 6.4 Å from the slab, and at -0.11 eV against the free molecule in rev-vdW-DF2. So no clear barrier over the gas was seen, but the potential may hide one further in. The layer moved by up to 0.3 Å in that relaxation, so a point further in may lie higher.", "rates": {"about": "By transition-state theory, at kT/h over the highest in free energy of the top and the two sides, with no tunnelling, diffusion or count of equivalent paths. Where two fragments meet, a constant is per site, and is to be multiplied by both coverages. The adsorbate's atoms vibrate harmonically on a rigid slab, with imaginary modes and those under 50 cm⁻¹ raised to that, which understates the entropy of what is loosely bound. They leave out the layer's own vibrations and the entropy of its arrangements. The products apart have no energy here, so no rise to them is counted.", "°C": [200, 300, 400], "forward": {"rev-vdW-DF2_zero_point_change_to_the_top_eV": -0.01, "rev-vdW-DF2_prefactor_over_the_top_at_300_°C_per_s": "4.7e+12", "log10_rate_constant_per_s": {"rev-vdW-DF2": [13.0, 13.1, 13.1], "r²SCAN+rVV10": [13.0, 13.1, 13.1], "optB88-vdW": [13.0, 13.1, 13.1], "RPBE": [13.0, 13.0, 12.9], "range": [0.0, 0.1, 0.2], "range_without_RPBE": [0.0, 0.0, 0.0]}}, "from_the_gas": {"about": "Of an ideal gas that is trapped at every collision, and then either leaves or takes this step, on 15 sites a nm². It assumes a free way to where the path begins, which may be a ready hole in the layer, so the real chance may be orders of magnitude lower.", "collisions_per_site_and_s_at_10_Pa": [5000.0, 4500.0, 4200.0], "log10_chance_per_collision_if_the_way_in_is_free": {"rev-vdW-DF2": [0.0, 0.0, 0.0], "r²SCAN+rVV10": [0.0, 0.0, 0.0], "optB88-vdW": [0.0, 0.0, 0.0], "RPBE": [-1.2, -1.8, -2.2], "range": [1.2, 1.8, 2.2], "range_without_RPBE": [0.0, 0.0, 0.0]}}}, "in_rev-vdW-DF2": {"apart": {"Ru(CH2CHCHCH2)(PhEt)*": "Ru to 3 Ru; C to 1 Ru (×6)"}, "along_the_path": {"before": {"eV_against_the_top_on_the_structures_mesh": 0.0, "parting_Ru1–C20_Å": 2.75, "bonded": "Ru to 3 Ru; C to 1 Ru (×6)"}, "top": {"eV_against_the_top_on_the_structures_mesh": 0.0, "parting_Ru1–C20_Å": 2.9, "bonded": "Ru to 3 Ru; C to 1 Ru (×6)"}, "after": {"eV_against_the_top_on_the_structures_mesh": -0.29, "parting_Ru1–C20_Å": 3.57, "bonded": "Ru to 3 Ru; C to 1 Ru (×5); C to 2 Ru"}}, "at_the_top": {"bonds_to_the_slab_Å": {"Ru1–Ru(s)": [2.53, 2.57, 2.6], "C19–Ru(s)": [2.17], "C20–Ru(s)": [2.33], "C22–Ru(s)": [2.18], "C24–Ru(s)": [2.4], "C26–Ru(s)": [2.16], "C28–Ru(s)": [2.39]}, "own_bonds_Å": {"Ru1–C2": 2.21, "Ru1–C5": 2.19, "C2–C5": 1.42, "Ru1–C7": 2.19, "C5–C7": 1.43, "Ru1–C9": 2.22, "C7–C9": 1.42, "C12–C16": 1.53, "C16–C19": 1.51, "C19–C20": 1.48, "C20–C22": 1.47, "C22–C24": 1.43, "C24–C26": 1.45, "C19–C28": 1.44, "C26–C28": 1.45}, "bader_charge_e": -0.49, "bader_charges_e": {"Ru1": 0.29, "C2": -0.12, "C5": -0.1, "C7": -0.1, "C9": -0.13, "C12": 0.02, "C16": 0.05, "C19": -0.09, "C20": -0.13, "C22": -0.11, "C24": -0.11, "C26": -0.1, "C28": -0.12}, "work_function_eV": {"the_layer_alone": 4.48, "with_it": 3.82}, "wavenumbers_cm-1": "30i 37 58 69 73 86 99 109 125 128 141 211 214 265 278 286 327 333 343 353 410 456 462 475 532 542 597 622 687 712 728 745 756 771 806 842 854 860 869 886 888 905 917 924 939 966 1023 1030 1031 1035 1072 1098 1124 1161 1198 1201 1234 1275 1306 1323 1347 1353 1361 1370 1390 1411 1420 1439 1446 1454 1456 2537 2833 2878 2935 2962 2990 2998 3004 3026 3027 3034 3037 3049 3064 3104 3111", "to_the_nearest_spectators_Å": ["H17–H(l) 2.24"], "structure_Å": "Ru1 0.00 0.00 2.00; C2 -1.47 -1.22 3.13; H3 -1.19 -2.26 2.96; H4 -2.53 -1.02 3.02; C5 -0.73 -0.40 4.03; H6 -1.22 0.42 4.57; C7 0.69 -0.46 4.03; H8 1.25 0.31 4.58; C9 1.37 -1.34 3.14; H10 1.01 -2.35 2.95; H11 2.45 -1.23 3.04; C12 2.38 3.13 4.37; H13 1.45 2.66 4.71; H14 2.37 4.18 4.71; H15 3.22 2.62 4.86; C16 2.51 3.06 2.84; H17 2.61 2.00 2.51; H18 3.43 3.58 2.52; C19 1.33 3.67 2.13; C20 0.07 2.89 2.06; H21 0.08 1.98 2.71; C22 -1.19 3.64 2.11; H23 -2.07 3.11 2.50; C24 -1.21 5.06 2.07; H25 -2.14 5.57 2.36; C26 0.01 5.85 2.07; H27 0.00 6.81 2.59; C28 1.26 5.11 2.05; H29 2.16 5.66 2.35; Ru(s) -1.38 -0.78 -0.02; Ru(s) 1.44 -0.79 -0.02; Ru(s) 0.03 1.65 0.08; Ru(s) 1.45 3.93 -0.02; Ru(s) -1.38 3.94 -0.04; Ru(s) 0.03 6.28 -0.05; H(l) 4.43 0.69 2.53"}}, "notes": ["Where a top lies below the reactants or the products, the barrier is only the rise to the higher of those."], "doubts": ["Some of these results are doubtful; see the notes after them."], "notes_on_the_results": {"doubts": ["Ru(CH2CHCHCH2)(PhEt)* is 0.33 eV higher in rev-vdW-DF2 in the lowest pose found with no bond past the usual limit.", "Ru(CH2CHCHCH2)(PhEt)* on the clean face is 0.16 eV higher in rev-vdW-DF2 in the lowest pose found with no bond past the usual limit."]}, "run_times": ["a search for a fragment's layers with the learned potential PET-MAD (208 atoms): 3,954 s on 16 vCPUs (AMD EPYC).", "anneals by molecular dynamics, and relaxations with a learned potential, and not DFT (118 atoms): 92 s on one shared H100.", "relaxations with a learned potential, and not DFT (118 atoms): 2 s on one shared H100.", "rev-vdW-DF2 relaxation of a slab in our DFT code, 5 runs (118 atoms): 200 to 298 s each on 16 vCPUs (AMD EPYC).", "rev-vdW-DF2 single point on a slab in our DFT code, with a search for lower electronic states, 3 runs (118 to 147 atoms): 70 to 872 s each on 16 vCPUs (AMD EPYC, Intel Xeon).", "a search for a fragment's poses with the learned potential PET-MAD (129 atoms): 1,349 s on 16 vCPUs (AMD EPYC).", "a search for a step's saddles with the learned potential PET-MAD, 4 runs (129 to 147 atoms): 1,437 to 4,806 s each on 16 vCPUs (AMD EPYC, Intel Xeon).", "a search for a fragment's poses among spectators with the learned potential PET-MAD (147 atoms): 1,847 s on 16 vCPUs (AMD EPYC).", "rev-vdW-DF2 search for a saddle and its ends in our DFT code, with the learned potential PET-MAD choosing the steps, 4 runs (147 atoms): 1,533 to 6,864 s each on 16 vCPUs (AMD EPYC, Intel Xeon).", "r²SCAN+rVV10 single point on a slab in our DFT code, with a search for lower electronic states, 2 runs (118 to 147 atoms): 305 to 365 s each on 16 vCPUs (AMD EPYC).", "optB88-vdW single point on a slab in our DFT code, with a search for lower electronic states, 2 runs (118 to 147 atoms): 111 to 258 s each on 16 vCPUs (AMD EPYC, Intel Xeon).", "RPBE single point on a slab in our DFT code, with a search for lower electronic states, 2 runs (118 to 147 atoms): 70 to 369 s each on 16 vCPUs (AMD EPYC, Intel Xeon).", "rev-vdW-DF2 force constants of an adsorbate by finite differences in our DFT code, 5 runs (147 atoms): 1,241 to 2,469 s each on 16 vCPUs (AMD EPYC, Intel Xeon)."]}